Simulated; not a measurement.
{"series": "Capture at the levels of Al_Hf–Ca_Hf in monoclinic HfO₂", "what_changes": "the charge", "about": "These values are gathered from the members' own records, and the series may have further members that aren't given here. A pair of members is compared in the methods that have both. The methods disagree on it if two put it in opposite orders, each by more than any stated margin, and it's otherwise too close to tell if one is within that margin. Signs are counted likewise. A percentage is null where the mean size is within the margin. Agreement between methods doesn't show that they're right.", "quantities": [{"quantity": "the level above the valence band, in eV", "methods_and_checks": ["DFT, in supercells of 120 to 224 sites, with the screened hybrid HSE06, r²SCAN with 1/ε∞ of exact exchange (DD-r²SCAN), the middle-range hybrid HISS and plain r²SCAN. Each has its own band edges and its own curves, along the line between the two charges' minima. A small v is a vacancy. HSE06's levels passed their lab check, missing 55 measured ones, mostly in Si, Ge and GaN, by 0.13 eV on average (10% of the gap), while HISS's and r²SCAN's failed it. HSE06's differences within a host missed by 0.14 eV, nearly their own mean size, its only three in oxides were about 0.4 eV too shallow, and no gate oxide or silicon nitride was checked."], "members": [{"member": "(0/-1)", "note": "Its own record has further notes. The search for starts, in HSE06 or r²SCAN, met a state well under its own lowest Al_Hf–Ca_Hf(0), at this charge or another, in which the host had rearranged further or another defect had formed. That state wasn't taken as a start.", "HSE06": 0.7, "DD-r²SCAN": 1.19, "HISS": 1.24, "r²SCAN": 0.06}, {"member": "(-1/-2)", "note": "-2 is never the stable charge. Its own record has further notes.", "HSE06": 2.03, "DD-r²SCAN": 2.3, "HISS": 2.64, "r²SCAN": 0.99}, {"member": "(-2/-3)", "note": "-2 is never the stable charge.", "HSE06": 1.82, "DD-r²SCAN": 2.28, "HISS": 2.32, "r²SCAN": 1.13}], "agreement": {"margin": 0.03, "all methods": {"on_each_member's_sign": {"disagree": 0}}, "DD-r²SCAN against HSE06": {"on_each_member's_sign": {"disagree": 0}, "on_each_pair's_order": {"disagree": 0}, "mean_difference": 0.407, "mean_absolute_difference_as_percent_of_the_mean_size": 26.8, "mean_absolute_difference_in_changes_between_members_as_percent_of_their_mean_size": 16.5}, "HISS against HSE06": {"on_each_member's_sign": {"disagree": 0}, "on_each_pair's_order": {"disagree": 0}, "mean_difference": 0.55, "mean_absolute_difference_as_percent_of_the_mean_size": 36.3, "mean_absolute_difference_in_changes_between_members_as_percent_of_their_mean_size": 8.3}, "r²SCAN against HSE06": {"on_each_member's_sign": {"disagree": 0}, "mean_difference": -0.79, "mean_absolute_difference_as_percent_of_the_mean_size": 52.1, "mean_absolute_difference_in_changes_between_members_as_percent_of_their_mean_size": 30.1}}}, {"quantity": "the mean of the two charges' relaxation energies, in eV", "methods_and_checks": ["DFT, in supercells of 120 to 224 sites, with the screened hybrid HSE06, r²SCAN with 1/ε∞ of exact exchange (DD-r²SCAN), the middle-range hybrid HISS and plain r²SCAN. Each has its own band edges and its own curves, along the line between the two charges' minima. A small v is a vacancy. These missed their lab check: 20 in HSE06, mostly in GaN, were too large by 0.17 eV on average (53% of their mean), as an offset and not a factor, though changes within a host were good to 28%."], "members": [{"member": "(0/-1)", "note": "Its own record has further notes. HSE06's, DD-r²SCAN's and r²SCAN's rest on an extended curve.", "HSE06": 1.21, "DD-r²SCAN": 1.36, "HISS": 1.46}, {"member": "(-1/-2)", "note": "-2 is never the stable charge. Its own record has further notes. HSE06's, HISS's and r²SCAN's rest on an extended curve.", "HSE06": 3.38, "DD-r²SCAN": 3.5, "HISS": 3.95, "r²SCAN": 2.65}, {"member": "(-2/-3)", "note": "-2 is never the stable charge. HSE06's and r²SCAN's rest on an extended curve.", "HSE06": 1.55, "DD-r²SCAN": 1.6, "HISS": 1.71, "r²SCAN": 1.35}]}, {"quantity": "the classical barrier to capturing an electron, in eV, where the level is in the gap and the curves give one under 2.5", "methods_and_checks": ["DFT, in supercells of 120 to 224 sites, with the screened hybrid HSE06, r²SCAN with 1/ε∞ of exact exchange (DD-r²SCAN), the middle-range hybrid HISS and plain r²SCAN. Each has its own band edges and its own curves, along the line between the two charges' minima. A small v is a vacancy. These missed their lab check: half of 16 in HSE06 were 0.12 to 2.3 eV where the measured activation energy is under 0.09, so a high one doesn't show that the real capture is slow."], "members": [{"member": "(0/-1)", "note": "Its own record has further notes. r²SCAN's rests on an extended curve."}, {"member": "(-1/-2)", "note": "-2 is never the stable charge. Its own record has further notes. HSE06's, HISS's and r²SCAN's rest on an extended curve.", "HSE06": 0.02, "DD-r²SCAN": 0.0, "HISS": 0.03, "r²SCAN": 0.0}, {"member": "(-2/-3)", "note": "-2 is never the stable charge."}]}, {"quantity": "the classical barrier to capturing a hole, in eV, where the level is in the gap and the curves give one under 2.5", "methods_and_checks": ["DFT, in supercells of 120 to 224 sites, with the screened hybrid HSE06, r²SCAN with 1/ε∞ of exact exchange (DD-r²SCAN), the middle-range hybrid HISS and plain r²SCAN. Each has its own band edges and its own curves, along the line between the two charges' minima. A small v is a vacancy. These missed their lab check: half of 16 in HSE06 were 0.12 to 2.3 eV where the measured activation energy is under 0.09, so a high one doesn't show that the real capture is slow."], "members": [{"member": "(0/-1)", "note": "Its own record has further notes. HSE06's, DD-r²SCAN's, HISS's and r²SCAN's rest on an extended curve.", "HSE06": 0.04, "DD-r²SCAN": 0.0, "HISS": 0.01}, {"member": "(-1/-2)", "note": "-2 is never the stable charge. Its own record has further notes.", "HSE06": 0.07, "DD-r²SCAN": 0.04, "HISS": 0.06}, {"member": "(-2/-3)", "note": "-2 is never the stable charge. HSE06's, DD-r²SCAN's, HISS's and r²SCAN's rest on an extended curve.", "HSE06": 0.04, "r²SCAN": 0.0}]}]}